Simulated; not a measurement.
{"property": "hyperfine couplings of a paramagnetic defect, as ESR and ENDOR would see them", "host": "silicon", "formula": "Si", "defect": "Se on a site of Si next to an interstitial O", "symbol": "Se_Si–O_i", "charge": 1, "spin_S": "1/2", "method": "Every coupling is calculated by DFT, and not measured, in the plane-wave PAW program VASP 6.6.1 (a patched build), with the tensors as in Szász, Hornos, Marsman and Gali (Phys. Rev. B 88, 075202). Each is under its method's name: the screened hybrid HSE06; DD-PBE0, an unscreened hybrid with a share of 1/ε∞ = 0.089 of exact exchange (with ε∞ from HSE06 in our DFT code); the meta-GGA r²SCAN; or the GGA PBEsol. With less exact exchange a trapped carrier tends to spread further. The cell has 216 sites, on r²SCAN's lattice from our DFT code, with the Γ point alone, a cutoff of 400 eV and the PAW files O, Se_GW and Si_GW. The starting structure and the spin came from an earlier search over sites, shapes and spins, in r²SCAN and HSE06 in our DFT code. HSE06 relaxed it at that spin, aiming at forces under 0.05 eV/Å. Each method was then made self-consistent at that one structure and spin, from HSE06's orbitals. To show the one k-point's error, which is probably smaller in the hybrids, PBEsol was also run on a 2×2×2 Monkhorst–Pack mesh. The contact term includes VASP's perturbative term for the core's polarisation at O, which VASP finds with a GGA's potential in every method. It leaves out the frozen core's polarisation at Se and Si. The calculation is scalar-relativistic, with no spin–orbit coupling, and so has no g shift and no orbital term. It has no vibrations either. Nuclear spins, moments and abundances are from EasySpin's table, after Stone (IAEA INDC(NDS)-0658 and 0650).", "lab_check": "For nuclei other than transition-metal guests' own, the method passed its check against 73 measured couplings of 45 centres: HSE06's median error in a coupling's size was 7%, with 65 within 30%. DD-PBE0's was 7%, r²SCAN's 10% and PBEsol's 19%. HSE06's median error in 16 measured quadrupole couplings' sizes was 8%, and 58 of 71 centres had the point group of their source's model. Signs weren't checked, and many of the measured values were read from abstracts or from others' tables. Another 8 measured centres have no finished calculation.", "known_error": "In tests in HSE06 on a few centres, the largest coupling of the atom with the most spin changed by up to 7% in a cell twice as large (5 centres, in SiC, AlN, Si₃N₄ and HfO₂), by up to 3% with a higher cutoff and finer grids (9 centres), and by under 1% when relaxed further (10). In the first two of those tests, weaker couplings changed by up to 11% and 6%. All of those were at the Γ point. For five more centres in smaller cells of InGaZnO₄, In₂O₃ and ZnO, three of them at a mean-value point, the higher cutoff and finer grids changed none by over 4%. In narrower gaps the spin reaches further, and the errors are larger: for Se⁺ in Si, in PBEsol, 512 sites on a mesh changed the nearest Si's coupling by about 20%, and a weaker one by over a factor of two. Each PAW file was tested on a few small radicals or free ions, against all-electron X2C in PySCF in the same functional, with the coupling's operator by our own code. Each isotope below has VASP's error in a for the worst test with s-like spin, and for the worst with pure p or d spin, whose a comes from polarisation alone, where there was such a test. Those errors are percentages of the all-electron HSE06 value, and a positive one lies on the side away from zero. With p or d spin, much of r²SCAN's and PBEsol's difference from HSE06 in a is this error in the core's treatment, so b and the atoms' spins compare the functionals more fairly. The field gradients weren't tested in that way. Quadrupole couplings of B, Zn, Ga, Ge and In may be somewhat off. Searching 61 defects again, with three times the random moves, found a lower state at 7 of their 183 stable charges (4%).", "definitions": "Couplings are for H = S·A·I, with the state's whole spin S, and include the sign of the isotope's magnetic moment. The isotropic part a is the contact term. The axial part b is half of the dipolar principal value of largest size, so an axial tensor has a + 2b along its axis and a − b across it. At g = 2, 28.0 MHz splits a line by 1 mT. Vzz is the electric field gradient's principal value of largest size, and η is |Vxx − Vyy|/|Vzz|. In the methods other than HSE06, b and Vzz are from the principal values whose axes lie nearest to HSE06's. An atom's spin is the net spin, in electrons, of all the space that is nearer to it than to any other atom, so a vacancy's is shared among its neighbours. The parts by angular momentum are those within its PAW sphere, which misses much of a diffuse orbital and can take in some of a neighbour's. Places are in Å from the defect's middle. They and the axes are in the Cartesian frame of the primitive cell below. A small v is a vacancy.", "notes": ["In HSE06 13% of the net spin lies on the half of the cell's atoms that are furthest from the defect and from its main spins, so its couplings probably depend on the cell's size."], "structure_in_HSE06": {"in_words": "One O lies between the sites, with 2 Si at 1.60 to 1.64 Å. One Se lies on a 4-fold site of Si, with 4 Si at 2.43 to 2.59 Å and 1 O at 2.89 Å. Those two atoms are 2.89 Å apart. Of the host's other atoms, these have drawn apart: Si–Si from 2.36 to 3.16 Å.", "atoms_as_element_x_y_z_spin": ["O 1.02 0.19 -1.01 0.01", "Se -1.02 -0.19 1.01 0.03", "Si 0.28 1.42 -0.29 0.06", "Si 2.06 -0.51 -2.06 0.00", "Si -2.39 1.27 2.38 0.07", "Si -2.34 -1.70 -0.62 0.16", "Si 0.62 -1.70 2.33 0.16", "Si 3.34 -1.71 -0.54 0.00", "Si 0.53 -1.71 -3.35 0.00", "Si 1.84 2.57 0.98 0.01", "Si -0.99 2.57 -1.85 0.01"]}, "spin_on_all_atoms_by_element": {"HSE06": {"O": 0.01, "Se": 0.03, "Si": 0.96}, "DD-PBE0": {"O": 0.01, "Se": 0.03, "Si": 0.96}, "r²SCAN": {"O": 0.01, "Se": 0.02, "Si": 0.97}, "PBEsol": {"O": 0.01, "Se": 0.04, "Si": 0.96}, "PBEsol on the mesh": {"O": 0.01, "Se": 0.04, "Si": 0.95}}, "isotopes": {"⁷⁷Se": {"I": "1/2", "γ/2π_MHz/T": 8.157, "natural_abundance_percent": 7.63, "tests_on_radicals": {"with s-like spin": {"all_electron_a_in_HSE06_MHz": 1098, "VASP's_error_percent": {"HSE06": 2, "r²SCAN": -3, "PBEsol": 5}}, "with pure p spin": {"all_electron_a_in_HSE06_MHz": -26.3, "VASP's_error_percent": {"HSE06": 36, "r²SCAN": 220, "PBEsol": -86}}, "VASP's_error_in_b_in_HSE06_percent": 2}}, "¹⁷O": {"I": "5/2", "γ/2π_MHz/T": -5.774, "Q_barn": -0.0256, "natural_abundance_percent": 0.038, "tests_on_radicals": {"with s-like spin": {"all_electron_a_in_HSE06_MHz": -275, "VASP's_error_percent": {"HSE06": 3, "r²SCAN": 15, "PBEsol": 6}}, "with pure p spin": {"all_electron_a_in_HSE06_MHz": -58.8, "VASP's_error_percent": {"HSE06": 5, "r²SCAN": 69, "PBEsol": 19}}, "VASP's_error_in_b_in_HSE06_percent": 2}}, "²⁹Si": {"I": "1/2", "γ/2π_MHz/T": -8.465, "natural_abundance_percent": 4.6832, "tests_on_radicals": {"with s-like spin": {"all_electron_a_in_HSE06_MHz": -416, "VASP's_error_percent": {"HSE06": 1, "r²SCAN": -5, "PBEsol": 2}}, "with pure p spin": {"all_electron_a_in_HSE06_MHz": -145, "VASP's_error_percent": {"HSE06": 3, "r²SCAN": -15, "PBEsol": 8}}, "VASP's_error_in_b_in_HSE06_percent": -1}}}, "about_the_shells": "No symmetry was imposed on the runs. The approximate point group has those of the crystal's operations that keep the nearby atoms within 0.07 Å (0.2 Å in a flexible network, if its bonds match), and the main spins and their couplings within 15%, in HSE06 or on a mesh if one was run. Spins and tensors are averaged over it, since the supercell and its k-point often have less symmetry than the defect. Where they split like nuclei by more than that, the group found is too low. A shell is the nuclei of one element that lie about as far from the defect's middle and whose principal values match within about 5% of the largest, by symmetry or by chance. Its values are their mean, and its place, neighbours and axis are those of one of them. Only the defect's own atoms, those with the most spin and the most strongly coupled are given, and none that lies nearly as close to the defect's image in the next cell. The values are for one frozen structure, whose spin can be gathered on fewer atoms than ESR finds. A real centre that hops or tunnels between like distortions shows their average, and one on another of the host's sites may differ.", "approximate_point_group": "Cs", "shells": [{"nucleus": "⁷⁷Se", "count": 1, "role": "the defect's own", "place_Å": "-1.02 -0.19 1.01", "from_the_nearest_atom_with_the_most_spin_Å": 2.59, "neighbours": "4 Si at 2.43 to 2.59 Å", "spin_on_each_atom": {"HSE06": 0.028, "DD-PBE0": 0.033, "r²SCAN": 0.021, "PBEsol": 0.036, "PBEsol on the mesh": 0.039}, "spin_in_its_sphere_in_HSE06": {"s": 0.045, "p": -0.025, "d": 0.002}, "isotropic_a_MHz": {"HSE06": 1546, "DD-PBE0": 1392, "r²SCAN": 1440, "PBEsol": 1156, "PBEsol on the mesh": 1199}, "axial_b_MHz": {"HSE06": -10.3, "DD-PBE0": -7.0, "r²SCAN": -10.1, "PBEsol": -3.88, "PBEsol on the mesh": -3.67}, "principal_values_in_HSE06_MHz": [1564, 1548, 1525], "axis_of_b_in_HSE06": "0.71 0.00 0.71"}, {"nucleus": "¹⁷O", "count": 1, "role": "the defect's own", "place_Å": "1.02 0.19 -1.01", "from_the_nearest_atom_with_the_most_spin_Å": 3.86, "neighbours": "2 Si at 1.60 to 1.64 Å", "spin_on_each_atom": {"HSE06": 0.007, "DD-PBE0": 0.007, "r²SCAN": 0.007, "PBEsol": 0.007, "PBEsol on the mesh": 0.007}, "spin_in_its_sphere_in_HSE06": {"p": 0.004}, "isotropic_a_MHz": {"HSE06": -0.39, "DD-PBE0": -0.31, "r²SCAN": -0.34, "PBEsol": -0.44, "PBEsol on the mesh": -0.27}, "core's_part_of_a_in_HSE06_MHz": 0.73, "axial_b_MHz": {"HSE06": -0.97, "DD-PBE0": -1.02, "r²SCAN": -1.08, "PBEsol": -1.04, "PBEsol on the mesh": -0.91}, "principal_values_in_HSE06_MHz": [-2.32, 0.59, 0.56], "axis_of_b_in_HSE06": "0.31 0.90 -0.31", "quadrupole_coupling_eQVzz/h_MHz": {"HSE06": -5.24, "DD-PBE0": -5.08, "r²SCAN": -4.98, "PBEsol": -4.83, "PBEsol on the mesh": -4.88}, "η_in_HSE06": 0.26}, {"nucleus": "²⁹Si", "count": 2, "role": "the one with the most spin in HSE06", "place_Å": "0.62 -1.70 2.33", "neighbours": "3 Si at 2.33 to 2.35 Å and 1 Se at 2.59 Å", "spin_on_each_atom": {"HSE06": 0.16, "DD-PBE0": 0.146, "r²SCAN": 0.162, "PBEsol": 0.121, "PBEsol on the mesh": 0.126}, "spin_in_its_sphere_in_HSE06": {"s": 0.007, "p": 0.056}, "isotropic_a_MHz": {"HSE06": -52.7, "DD-PBE0": -43.9, "r²SCAN": -66.1, "PBEsol": -35.0, "PBEsol on the mesh": -41.7}, "axial_b_MHz": {"HSE06": -17.8, "DD-PBE0": -16.6, "r²SCAN": -18.3, "PBEsol": -13.8, "PBEsol on the mesh": -14.4}, "principal_values_in_HSE06_MHz": [-88.3, -35.1, -34.8], "axis_of_b_in_HSE06": "0.59 -0.57 0.58"}, {"nucleus": "²⁹Si", "count": 1, "place_Å": "0.28 1.42 -0.29", "from_the_nearest_atom_with_the_most_spin_Å": 4.09, "neighbours": "1 O at 1.60 Å, 2 Si at 2.32 Å and 1 Se at 2.44 Å", "spin_on_each_atom": {"HSE06": 0.063, "DD-PBE0": 0.062, "r²SCAN": 0.064, "PBEsol": 0.057, "PBEsol on the mesh": 0.059}, "spin_in_its_sphere_in_HSE06": {"s": 0.002, "p": 0.017, "d": 0.002}, "isotropic_a_MHz": {"HSE06": -12.9, "DD-PBE0": -13.4, "r²SCAN": -20.7, "PBEsol": -13.3, "PBEsol on the mesh": -16.6}, "axial_b_MHz": {"HSE06": -5.82, "DD-PBE0": -5.8, "r²SCAN": -6.06, "PBEsol": -5.17, "PBEsol on the mesh": -5.54}, "principal_values_in_HSE06_MHz": [-24.5, -7.2, -6.92], "axis_of_b_in_HSE06": "0.64 0.42 -0.64"}, {"nucleus": "²⁹Si", "count": 2, "place_Å": "-4.97 -1.61 -3.23", "from_the_nearest_atom_with_the_most_spin_Å": 3.7, "neighbours": "4 Si at 2.35 to 2.36 Å", "spin_on_each_atom": {"HSE06": 0.014, "DD-PBE0": 0.014, "r²SCAN": 0.013, "PBEsol": 0.013, "PBEsol on the mesh": 0.012}, "spin_in_its_sphere_in_HSE06": {"s": 0.002, "p": 0.002, "d": 0.001}, "isotropic_a_MHz": {"PBEsol": -16.5, "PBEsol on the mesh": -11.3}, "axial_b_MHz": {"HSE06": -0.94, "DD-PBE0": -0.87, "r²SCAN": -0.97, "PBEsol": -0.76, "PBEsol on the mesh": -0.64}, "principal_values_in_HSE06_MHz": [-21.6, -19.3, -18.3], "axis_of_b_in_HSE06": "0.32 0.89 0.32"}, {"nucleus": "²⁹Si", "count": 1, "place_Å": "-2.39 1.27 2.38", "from_the_nearest_atom_with_the_most_spin_Å": 4.22, "neighbours": "3 Si at 2.34 Å and 1 Se at 2.43 Å", "spin_on_each_atom": {"HSE06": 0.067, "DD-PBE0": 0.064, "r²SCAN": 0.068, "PBEsol": 0.056, "PBEsol on the mesh": 0.061}, "spin_in_its_sphere_in_HSE06": {"s": 0.001, "p": 0.021, "d": 0.001}, "isotropic_a_MHz": {"r²SCAN": -11.5, "PBEsol": -5.67, "PBEsol on the mesh": -7.99}, "axial_b_MHz": {"HSE06": -7.07, "DD-PBE0": -6.81, "r²SCAN": -7.36, "PBEsol": -5.78, "PBEsol on the mesh": -6.36}, "principal_values_in_HSE06_MHz": [-19.8, 1.61, 1.31], "axis_of_b_in_HSE06": "0.58 -0.57 -0.58"}, {"nucleus": "²⁹Si", "count": 2, "place_Å": "-0.87 -5.69 6.31", "from_the_nearest_atom_with_the_most_spin_Å": 5.83, "neighbours": "4 Si at 2.35 to 2.36 Å", "spin_on_each_atom": {"HSE06": 0.008, "DD-PBE0": 0.008, "r²SCAN": 0.008, "PBEsol": 0.008, "PBEsol on the mesh": 0.008}, "spin_in_its_sphere_in_HSE06": {"s": 0.002, "p": 0.002}, "isotropic_a_MHz": {"HSE06": -18.4, "DD-PBE0": -18.5, "r²SCAN": -18.4, "PBEsol": -19.6, "PBEsol on the mesh": -15.5}, "axial_b_MHz": {"HSE06": -0.59, "DD-PBE0": -0.59, "r²SCAN": -0.63, "PBEsol": -0.57, "PBEsol on the mesh": -0.59}, "principal_values_in_HSE06_MHz": [-19.6, -17.9, -17.8], "axis_of_b_in_HSE06": "0.67 0.49 -0.56"}, {"nucleus": "²⁹Si", "count": 2, "place_Å": "4.58 -5.70 0.86", "from_the_nearest_atom_with_the_most_spin_Å": 5.82, "neighbours": "4 Si at 2.35 to 2.37 Å", "spin_on_each_atom": {"HSE06": 0.007, "DD-PBE0": 0.007, "r²SCAN": 0.007, "PBEsol": 0.007, "PBEsol on the mesh": 0.008}, "spin_in_its_sphere_in_HSE06": {"s": 0.002, "p": 0.002}, "isotropic_a_MHz": {"HSE06": -18.1, "DD-PBE0": -17.9, "r²SCAN": -18.0, "PBEsol": -18.7, "PBEsol on the mesh": -14.4}, "axial_b_MHz": {"HSE06": -0.54, "DD-PBE0": -0.52, "r²SCAN": -0.57, "PBEsol": -0.46, "PBEsol on the mesh": -0.57}, "principal_values_in_HSE06_MHz": [-19.2, -17.6, -17.5], "axis_of_b_in_HSE06": "-0.56 0.54 0.63"}], "agreement_between_methods": {"about": "Each is against HSE06. The overlap is 1 − Σ|s − s′|/Σ(|s| + |s′|) over all atoms, and is 1 where their spins are the same. The counts and the mean are over the shells above that have a principal value of 5 MHz or more in HSE06, and the mean is of the changes' sizes, in the principal value whose axis lies nearest to that of HSE06's largest.", "DD-PBE0": {"overlap_of_the_atoms'_spins": 0.97, "shells_with_the_same_sign_of_a": "7 of 7", "same_strongest_shell": true, "mean_change_in_the_largest_principal_value_percent": 6}, "r²SCAN": {"overlap_of_the_atoms'_spins": 0.97, "shells_with_the_same_sign_of_a": "7 of 7", "same_strongest_shell": true, "mean_change_in_the_largest_principal_value_percent": 13}, "PBEsol": {"overlap_of_the_atoms'_spins": 0.9, "shells_with_the_same_sign_of_a": "7 of 7", "same_strongest_shell": true, "mean_change_in_the_largest_principal_value_percent": 14}}, "host_crystal": {"space_group": "Fd-3m", "primitive_cell_Å": ["0.0000 2.7221 -2.7221", "-2.7221 -2.7221 0.0000", "0.0000 2.7221 2.7221"], "supercell_matrix": [[-3, -6, -3], [-3, 0, 3], [-3, 0, -3]], "nearest_image_Å": 16.3}, "run_times": ["a rough start in PBEsol or PBEsol+U, an HSE06 relaxation, and the couplings in HSE06 and then in the three other methods, and in PBEsol on a mesh, in VASP (217 atoms): 6,105 s on 32 vCPUs (AMD EPYC)."]}